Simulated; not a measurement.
{"material": "amorphous SiO₂/largely crystalline HfO₂ with an oxide layer of 50% Gd and 50% Tm", "family": "dipole layers between amorphous silica and largely crystalline hafnia", "design": {"dopant": "Tm", "codopant": "Gd", "share": 50}, "added_cations_1e14_per_cm2": {"Gd": 3.63, "Tm": 3.63}, "method": "Learned potentials made this structure. NEP89 quenched the two films, and PET-MAD relaxed them, and then, with every mass set to 25 u, melted the middle of the stack at 5000 K, held it at 3200 K for 4.5 ps, cooled it to 1400 K in 9 ps and then to 100 K, and relaxed it. r²SCAN in VASP at 420 eV (PAW, Γ point, dipole correction) then relaxed it for up to 12 steps, towards 0.12 eV/Å. Atoms tagged 0 stayed where the potentials put them, and those tagged 2 moved as one body. A threshold shift is the vacuum step of a blank, which is the same stack with a layer of HfO₂, less this stack's. The learned potential is poor for open 4f shells, so it melted Y in place of Gd, and only the DFT relaxation tells the two apart. There Gd is trivalent, with its 4f electrons held in the core, so their levels are left out of the gap. The learned potential is poor for open 4f shells, so it melted Lu in place of Tm, and only the DFT relaxation tells the two apart. There Tm is trivalent, with its 4f electrons held in the core, so their levels are left out of the gap. Our DFT code has no PAW file of Eu, Gd or Yb with 4f in the core, so VASP calculated these cells. The undoped ones are our DFT code's.", "check_against_measurements": "This method missed its check: for six elements, differences between mean shifts were 0.32 V off, where 0.25 was allowed and predicting no change gives 0.44. That supports a large change's direction, and not its size. The other quantities are unchecked. Measured with Gd alone, in other stacks: about −0.35 V from a cap of unknown dose, though +0.11 V without the gate's silicon overlayer (Caraveo-Frescas et al., Applied Physics Letters, 2012). No measured shift was compared for Tm.", "limits": "There is no silicon channel, gate metal or fixed charge, and the layer was put at the interface by hand. The potentials have no explicit long-range electrostatics. PET-MAD's energies favour large dipoles more than r²SCAN's do, so it probably exaggerates differences between layers. The slab's free faces can set its gap. The melt's height is fixed by an assumed volume for each oxide, which the added thickness mostly repeats.", "note": "This is one small glass. Its step scatters from glass to glass by 0.6 to 1.2 V, depending on the layer, so only the mean of many is a prediction. A state's shares are of its weight inside VASP's PAW spheres, and another division would give other shares.", "caution": "Some of these results are doubtful; see the notes after them.", "zero_of_the_shifts": "The blank only adds HfO₂ to HfO₂, which should shift nothing, yet its vacuum step lies 0.26 ± 0.05 V from that of the stack with no layer, for an unknown cause. So the zero of these shifts is unsure by about that much, and those from the blank were mostly more negative than the measured ones.", "threshold_shift_of_all_cells_V": {"mean": -0.281, "standard_error": 0.082, "cells": 128, "mean_from_the_stack_with_no_layer": -0.016}, "r2SCAN": {"vacuum_step_hafnia_less_silica_eV": -2.124, "slab_gap_eV": 3.993, "highest_filled_state_shares": {"O": 0.94, "Si": 0.0, "Hf": 0.01, "Gd": 0.03, "Tm": 0.01}, "lowest_empty_state_shares": {"O": 0.14, "Si": 0.0, "Hf": 0.86, "Gd": 0.0, "Tm": 0.0}, "threshold_shift_V": 0.499, "largest_force_left_eV_per_angstrom": 0.099, "dopants": {"Gd": {"effective_coordination_number": 4.68, "oxygen_bond_angstrom": 2.25, "share_of_its_oxygens_on_Si": 0.56, "share_of_its_oxygens_on_Hf": 0.5}, "Tm": {"effective_coordination_number": 5.13, "oxygen_bond_angstrom": 2.192, "share_of_its_oxygens_on_Si": 0.53, "share_of_its_oxygens_on_Hf": 0.63}}, "Si_O_Si_bridges": 39, "oxygens_on_one_Si": 18, "O_O_bonds": 0}, "structure_from_the_learned_potentials": {"cell_angstrom": [10.5, 10.5, 29.0], "elements": "O Si O O O O O O O O O O O Si Si Si O O Si Si O O O O Si Si O Si Si O Si O Si O O O O Si O Si Si O O O Si O O O O O Si O O O O O O O Si O Si O Si O O Si Si Si Si O O O O Hf O O O Hf O O O Hf O O Hf O O Hf Hf O O Hf O O O O Hf O O O O Hf Hf O Hf O Hf Hf O Hf O O O Hf O O Hf O O Hf O O O Hf Hf O Hf O O O O Hf Hf O O Hf O O O O O Hf O O O O O O O Gd Tm Tm O O O Tm O Tm O O O Gd Gd Gd", "tags": "10011000111011110011001000001110011011000111110101101001111000011100110012112122211122112221111112212122222121121222112122112111221221122111222111111111111111111111", "positions_angstrom": [[4.734, 9.771, 10.538], [8.002, 7.991, 5.899], [7.133, 3.147, 7.27], [7.99, 6.491, 9.263], [1.15, 6.3, 10.354], [8.863, 3.274, 5.362], [6.727, 7.056, 5.512], [1.797, 2.548, 8.349], [9.924, 5.107, 12.029], [0.256, 4.831, 19.785], [7.947, 0.654, 14.412], [3.029, 1.208, 6.435], [10.267, 10.241, 11.932], [5.864, 0.82, 17.068], [9.428, 3.792, 11.27], [9.488, 3.875, 15.652], [7.755, 9.486, 5.237], [6.931, 1.698, 5.013], [4.924, 4.94, 11.288], [0.82, 9.24, 15.329], [6.109, 5.636, 7.645], [7.339, 0.576, 7.373], [10.283, 3.718, 9.885], [2.779, 5.827, 8.25], [5.842, 5.8, 6.058], [6.678, 1.872, 8.14], [9.803, 2.257, 7.818], [6.895, 0.259, 5.815], [4.424, 8.828, 9.295], [10.396, 7.66, 12.132], [0.614, 6.22, 11.893], [10.271, 7.116, 8.03], [10.006, 3.238, 6.499], [1.529, 1.677, 12.64], [5.237, 3.468, 10.632], [5.298, 10.439, 5.817], [5.877, 5.935, 10.446], [6.644, 2.78, 10.972], [10.113, 4.796, 6.945], [2.876, 5.554, 6.651], [8.895, 7.682, 8.688], [7.041, 1.781, 9.719], [7.815, 3.883, 11.097], [6.458, 1.824, 12.262], [9.556, 8.864, 11.5], [9.632, 2.37, 12.04], [8.03, 8.326, 7.483], [3.449, 5.359, 10.796], [1.516, 6.285, 6.066], [9.831, 9.352, 14.703], [0.301, 1.25, 11.722], [4.183, 9.732, 7.982], [5.903, 10.204, 18.285], [0.881, 2.665, 5.85], [4.234, 6.1, 5.927], [9.268, 8.722, 9.89], [1.886, 10.418, 14.898], [3.2, 7.856, 9.721], [2.652, 6.332, 9.775], [3.01, 3.944, 6.457], [10.464, 6.344, 6.606], [6.355, 4.455, 5.242], [4.367, 0.51, 7.02], [1.762, 5.925, 12.94], [0.51, 1.24, 10.101], [6.383, 6.462, 9.031], [2.219, 2.569, 6.769], [7.271, 3.165, 5.657], [0.35, 2.442, 9.058], [5.73, 7.933, 8.891], [9.401, 7.14, 5.6], [5.075, 1.674, 7.923], [6.972, 5.714, 16.946], [9.156, 10.051, 23.559], [1.667, 7.902, 15.146], [7.446, 7.131, 20.385], [5.655, 8.588, 22.166], [6.979, 3.871, 17.544], [2.156, 0.81, 21.979], [2.156, 3.336, 22.167], [7.406, 0.844, 23.935], [5.816, 5.982, 19.806], [7.245, 1.734, 16.848], [5.459, 3.724, 16.081], [7.405, 7.469, 22.456], [3.904, 6.095, 23.927], [5.755, 7.485, 18.387], [2.193, 0.984, 19.837], [2.156, 10.053, 23.56], [3.907, 8.903, 23.987], [9.154, 0.805, 21.976], [0.121, 8.591, 18.63], [7.528, 4.675, 19.484], [7.991, 3.855, 14.98], [9.227, 7.047, 18.117], [4.134, 6.74, 15.1], [3.721, 3.469, 17.398], [3.906, 0.845, 23.931], [2.156, 8.586, 22.168], [2.085, 7.664, 18.527], [5.656, 6.062, 21.974], [1.978, 6.067, 19.771], [3.906, 2.22, 22.46], [9.156, 3.331, 22.171], [5.656, 4.804, 23.556], [7.403, 3.655, 23.986], [3.904, 7.471, 22.457], [9.265, 0.708, 19.83], [7.405, 8.903, 23.982], [4.01, 8.536, 18.588], [0.712, 10.094, 19.798], [0.407, 3.652, 23.986], [3.779, 10.08, 19.849], [5.657, 10.054, 23.559], [9.157, 8.582, 22.168], [0.403, 6.093, 23.936], [7.475, 7.66, 17.223], [3.892, 2.106, 20.398], [9.159, 6.054, 21.975], [9.067, 5.923, 19.859], [2.15, 6.059, 21.977], [3.906, 3.654, 23.985], [9.676, 1.577, 18.161], [7.755, 9.138, 14.313], [0.405, 7.466, 22.461], [3.735, 9.222, 16.887], [5.469, 0.942, 19.868], [0.392, 9.572, 16.903], [0.406, 8.902, 23.987], [7.405, 6.096, 23.927], [7.378, 1.605, 20.223], [2.155, 4.803, 23.559], [7.404, 2.218, 22.461], [3.925, 6.881, 20.224], [2.394, 4.747, 18.308], [0.406, 2.217, 22.46], [5.656, 3.337, 22.165], [5.132, 4.528, 18.606], [5.146, 0.728, 15.645], [0.478, 2.098, 20.329], [5.658, 0.811, 21.978], [9.156, 4.802, 23.559], [0.404, 0.842, 23.931], [7.358, 7.342, 15.161], [10.222, 2.353, 15.534], [7.574, 9.486, 16.396], [5.29, 4.91, 12.851], [8.827, 9.532, 18.912], [0.298, 7.29, 20.324], [5.934, 5.64, 14.834], [0.451, 3.294, 18.343], [1.641, 2.017, 14.661], [2.28, 2.048, 18.11], [0.141, 4.91, 15.297], [5.801, 9.357, 13.621], [2.077, 5.806, 14.93], [2.758, 3.598, 15.634], [9.101, 0.55, 16.336], [8.089, 8.922, 12.219], [5.114, 1.978, 18.069], [9.119, 4.014, 17.284], [6.54, 2.199, 14.507], [3.849, 8.942, 14.858], [6.339, 10.189, 11.707]]}, "structure_after_r2SCAN": {"cell_angstrom": [10.5, 10.5, 29.0], "elements": "O Si O O O O O O O O O O O Si Si Si O O Si Si O O O O Si Si O Si Si O Si O Si O O O O Si O Si Si O O O Si O O O O O Si O O O O O O O Si O Si O Si O O Si Si Si Si O O O O Hf O O O Hf O O O Hf O O Hf O O Hf Hf O O Hf O O O O Hf O O O O Hf Hf O Hf O Hf Hf O Hf O O O Hf O O Hf O O Hf O O O Hf Hf O Hf O O O O Hf Hf O O Hf O O O O O Hf O O O O O O O Gd Tm Tm O O O Tm O Tm O O O Gd Gd Gd", "tags": "10011000111011110011001000001110011011000111110101101001111000011100110012112122211122112221111112212122222121121222112122112111221221122111222111111111111111111111", "positions_angstrom": [[4.678, 9.758, 10.545], [8.002, 7.991, 5.899], [7.133, 3.147, 7.27], [7.979, 6.498, 9.266], [1.119, 6.24, 10.371], [8.863, 3.274, 5.362], [6.727, 7.056, 5.512], [1.797, 2.548, 8.349], [9.916, 4.998, 12.065], [0.126, 4.75, 19.792], [7.828, 0.606, 14.437], [3.029, 1.208, 6.435], [10.287, 10.161, 11.934], [5.751, 0.797, 17.099], [9.401, 3.713, 11.269], [9.366, 3.874, 15.702], [7.755, 9.486, 5.237], [6.931, 1.698, 5.013], [4.894, 4.907, 11.267], [0.701, 9.21, 15.362], [6.109, 5.636, 7.645], [7.339, 0.576, 7.373], [10.275, 3.659, 9.902], [2.779, 5.827, 8.25], [5.842, 5.8, 6.058], [6.678, 1.872, 8.14], [9.803, 2.257, 7.818], [6.895, 0.259, 5.815], [4.379, 8.819, 9.294], [10.347, 7.565, 12.149], [0.579, 6.135, 11.909], [10.271, 7.116, 8.03], [10.006, 3.238, 6.499], [1.5, 1.628, 12.631], [5.204, 3.451, 10.574], [5.298, 10.439, 5.817], [5.874, 5.9, 10.45], [6.601, 2.762, 10.954], [10.113, 4.796, 6.945], [2.876, 5.554, 6.651], [8.895, 7.682, 8.688], [7.031, 1.758, 9.718], [7.793, 3.839, 11.097], [6.38, 1.813, 12.242], [9.535, 8.795, 11.534], [9.587, 2.264, 12.003], [8.03, 8.326, 7.483], [3.43, 5.37, 10.799], [1.516, 6.285, 6.066], [9.733, 9.34, 14.7], [0.289, 1.172, 11.694], [4.183, 9.732, 7.982], [5.82, 10.164, 18.292], [0.881, 2.665, 5.85], [4.234, 6.1, 5.927], [9.241, 8.7, 9.92], [1.744, 10.427, 14.989], [3.14, 7.858, 9.712], [2.615, 6.324, 9.773], [3.01, 3.944, 6.457], [10.464, 6.344, 6.606], [6.355, 4.455, 5.242], [4.367, 0.51, 7.02], [1.718, 5.849, 12.978], [0.506, 1.18, 10.077], [6.372, 6.452, 9.038], [2.219, 2.569, 6.769], [7.271, 3.165, 5.657], [0.355, 2.405, 9.053], [5.696, 7.919, 8.925], [9.401, 7.14, 5.6], [5.075, 1.674, 7.923], [6.881, 5.672, 17.0], [9.03, 9.903, 23.578], [1.559, 7.884, 15.134], [7.322, 7.022, 20.418], [5.53, 8.439, 22.185], [6.856, 3.832, 17.578], [2.03, 0.662, 21.998], [2.031, 3.187, 22.186], [7.281, 0.696, 23.954], [5.685, 5.912, 19.828], [7.128, 1.706, 16.872], [5.328, 3.687, 16.14], [7.28, 7.32, 22.474], [3.779, 5.947, 23.946], [5.614, 7.423, 18.427], [2.078, 0.88, 19.867], [2.031, 9.904, 23.579], [3.782, 8.755, 24.006], [9.028, 0.656, 21.995], [-0.022, 8.502, 18.672], [7.391, 4.597, 19.516], [7.882, 3.83, 15.012], [9.084, 6.975, 18.166], [4.025, 6.725, 15.095], [3.613, 3.41, 17.451], [3.781, 0.697, 23.95], [2.031, 8.437, 22.187], [1.94, 7.567, 18.564], [5.531, 5.913, 21.993], [1.837, 5.976, 19.802], [3.78, 2.072, 22.479], [9.03, 3.182, 22.19], [5.531, 4.656, 23.575], [7.277, 3.506, 24.005], [3.779, 7.323, 22.476], [9.151, 0.618, 19.862], [7.279, 8.754, 24.001], [3.847, 8.42, 18.602], [0.605, 10.005, 19.796], [0.282, 3.504, 24.005], [3.657, 9.989, 19.824], [5.531, 9.905, 23.578], [9.032, 8.434, 22.187], [0.278, 5.945, 23.955], [7.346, 7.613, 17.266], [3.775, 1.981, 20.437], [9.034, 5.906, 21.994], [8.936, 5.826, 19.876], [2.025, 5.911, 21.996], [3.781, 3.506, 24.004], [9.555, 1.486, 18.197], [7.66, 9.092, 14.345], [0.28, 7.317, 22.48], [3.636, 9.13, 16.914], [5.352, 0.84, 19.881], [0.243, 9.453, 16.944], [0.281, 8.753, 24.006], [7.28, 5.948, 23.946], [7.26, 1.493, 20.277], [2.03, 4.655, 23.578], [7.279, 2.069, 22.48], [3.791, 6.786, 20.266], [2.292, 4.675, 18.361], [0.281, 2.068, 22.479], [5.53, 3.189, 22.184], [5.01, 4.475, 18.63], [5.025, 0.681, 15.676], [0.367, 1.993, 20.361], [5.533, 0.663, 21.997], [9.031, 4.654, 23.578], [0.278, 0.694, 23.95], [7.217, 7.321, 15.204], [10.128, 2.367, 15.572], [7.544, 9.42, 16.433], [5.248, 4.819, 12.834], [8.704, 9.426, 19.019], [0.161, 7.19, 20.357], [5.833, 5.597, 14.847], [0.34, 3.196, 18.35], [1.543, 2.018, 14.664], [2.188, 1.965, 18.158], [-0.001, 4.945, 15.377], [5.752, 9.334, 13.6], [1.975, 5.784, 14.988], [2.629, 3.589, 15.708], [9.0, 0.528, 16.338], [8.08, 8.854, 12.279], [4.992, 1.922, 18.117], [8.984, 3.948, 17.335], [6.411, 2.172, 14.484], [3.76, 8.934, 14.837], [6.342, 10.162, 11.67]]}, "notes_on_the_results": {"known_limit": "Where our DFT code holds a lanthanide's 4f shell in the core, it uses pslibrary's PAW files with an added f projector. That projector was set by agreement with VASP, so a repeat in VASP isn't wholly independent. "}, "run_times": ["melt and quench of 2 cells with the learned potential PET-MAD, 64 runs (164 atoms): 3,252 to 5,712 s each on 4 vCPUs (AMD EPYC, Intel Xeon).", "r²SCAN relaxation in VASP, 128 runs (164 atoms): 1,380 to 11,804 s each on 16 vCPUs (AMD EPYC, Intel Xeon).", "HSE06 single point in VASP, 4 runs (164 atoms): 1,364 to 2,276 s each on 16 vCPUs (AMD EPYC)."]}